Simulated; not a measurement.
{"formula": "CaB4O7", "space_group": "Pmn2_1", "property": "point defect", "of": {"defect": "Ca vacancy"}, "method": {"name": "r²SCAN supercell at one k-point, searched from several starting structures in PBEsol, corrected for its size, and set against HSE06's band edges", "program": "VASP 6.6.1, with our DFT code for the band edges and the permittivity, and pydefect 0.10.1 for the correction", "known_error": "This sort of defect wasn't checked systematically, but donors' levels deeper than 0.1 eV were 0.4 eV from measured ones on average, and anion vacancies' 0.6 eV, and localised holes were up to 0.8 eV too deep; formation energies were 0.5 eV off for Schottky and Frenkel pairs, nearly all in halides, and a like calculation of neutral oxygen vacancies was 0.8 eV off."}, "notes": ["Charges from +4 to −2 were calculated, in a supercell of 120 atoms whose images lie 9.5 Å apart. There, at one mean-value k-point, away from Γ, VASP relaxed 47 defect structures with PBEsol, and then, with r²SCAN, the best at each charge that the defect held. A relaxation stops, often at its first step in the second functional, once it is predicted to gain under 4 meV more in the first or 8 meV in the second, and that gain is counted. One that runs out of steps may have up to 50 meV left. The size correction (after Kumagai and Oba) uses a static permittivity of 9.9 to 13.5 by axis.", "Each charge's spin was chosen at a k-point that splits degenerate levels, and in PBEsol unless another came close there, so a higher one may be the true one. Only the nearest neighbours are listed, so longer bonds may be left out. HSE06 often makes so wide a gap too narrow, by a few tenths of an eV or, in the widest, by over 2 eV, so levels may lie further from one edge or both than is given, and one just inside the true gap may be missed. The edges' error also passes into the formation energies of charged states, and of those with a shallow or localised carrier.", "The remaining notes are on the crystal's structure and ground state.", "A real form can lie above another if it is made at high pressure or temperature. DFT can also misrank two forms, as r²SCAN puts rutile above anatase, and hcp Co above bcc.", "The gap in r²SCAN is typically 20 to 30% too narrow, by our tests."], "caution": "Some of these results are doubtful; see the notes after them.", "values": {"host_band_gap_eV": 8.59, "stable_charges": null, "transition_levels": [{"charges": "0/-1", "above_valence_band_eV": null, "below_conduction_band_eV": null}, {"charges": "-1/-2", "above_valence_band_eV": 2.15, "below_conduction_band_eV": 6.43, "kind": "hole localised at the defect"}], "formation_energy_with_fermi_level_at_valence_band_top_eV": {"+2": 3.06, "0": null, "-1": 5.1, "-2": 7.25}, "formation_energy_with_fermi_level_in_mid_gap_eV": -1.33, "growth_for_these_energies": {"favours_the_defect": "most", "chemical_potentials_from_elements_at_0_K_eV": {"Ca": -6.74}, "in_equilibrium_with": ["O₂ gas at 1000 K and 1 bar", "solid Ca₂B₆O₁₁ from the Materials Project", "solid CaB₆O₁₀ from the Materials Project"]}, "opposite_growth": {"chemical_potentials_from_elements_at_0_K_eV": {"Ca": -3.68}, "in_equilibrium_with": ["solid Ca₂B₆O₁₁ from the Materials Project", "solid CaB₆O₁₀ from the Materials Project", "solid B₆O from the Materials Project"], "adds_to_formation_energy_eV": 3.07}, "unpaired_electrons": {"-1": 1, "-2": 0}, "capture_of_a_carrier": {"charge_before": -1, "captures": "electron", "zero_phonon_line_eV": 6.43, "relaxation_energy_eV": 1.55, "mean_phonon_energy_meV": 117, "huang_rhys_factor": 13.2, "classical_barrier_to_nonradiative_capture_eV": 3.86, "emission_peak_if_radiative_eV": 4.89, "emission_width_at_300_K_eV": 1.01}}, "structure": {"cell": {"a": 10.583, "b": 4.367, "c": 4.192}, "sites": [["Ca", "2a", 0, 0.1955, 0], ["B", "4b", 0.1206, 0.6731, 0.4933], ["B", "4b", 0.2493, 0.8218, 0.0164], ["O", "2a", 0, 0.7831, 0.6033], ["O", "4b", 0.1336, 0.7229, 0.1529], ["O", "4b", 0.1378, 0.3522, 0.5704], ["O", "4b", 0.2251, 0.8629, 0.6571]], "relaxed_in": "r²SCAN", "starting_structure": "a calculated one from the Materials Project"}, "ground_state": {"method": "r²SCAN", "program": "our DFT code", "energy_above_hull_meV_per_atom": 6, "magnetic_order": "none"}, "notes_on_the_results": {"notes": ["Aligned by the mean electrostatic potential, HSE06's valence-band top lies 0.89 eV below r²SCAN's, and its conduction-band bottom 0.56 eV above r²SCAN's, whose gap is 7.13 eV with the supercell's settings. Unless it is said below, a deep level stays put while those edges move, so its depth changes by that edge's shift.", "The level (0/−1) isn't given: a further hole may well be held like the one before it, but this method can't show how deeply. At the level (−1/−2) the hole is localised on a single O (one with 2 B and 2 Ca neighbours). Its energy is taken from the orbital that it empties, in the distorted cell with that orbital filled, since r²SCAN would spread it out, and moves with the valence-band top from r²SCAN to HSE06.", "At a charge of −2, its 9 nearest O (at first 2.42 to 2.88 Å away) move about 0.1 Å outwards. At a charge of +2, with two unpaired electrons and 96% of the atoms' spin on two O, one O atom nearby moves 1.7 Å towards the site, and then has 1 O at 1.21 Å, while one other O atom moves 1.5 Å towards the site. At a charge of +3, with one unpaired electron and 76% of the atoms' spin on two O, one O atom nearby moves 2.2 Å, into the empty site, and then has 1 O at 1.17 Å, while one other O atom moves 2.1 Å towards the site. At a charge of −1 the defect has the localised hole. 78% of its orbital is on one O, with 12% in all on two more O nearby. The first O's 2 bonds to B, of 1.40 Å, lengthen by 0.12 Å, and its 2 bonds to Ca, of 2.85 to 3.02 Å, lengthen by between 0.10 and 0.38 Å.", "These energies put the crystal 2 meV per atom above its competing phases of other formulas, which is within the functional's error, so it is taken as level with them, which narrows the chemical potentials' range or fixes them.", "At a charge of −1 the defect can capture an electron from the conduction-band bottom, which frees 6.43 eV. The atoms then move, by 2.6 amu^½ Å in mass-weighted distance, and give 1.55 eV to phonons, so the emission peaks at 4.89 eV. Of that relaxation, 0.41 eV is the correction for the cell's size, mostly for the ions' polarisation beyond it. The motion and its forces are only those within the cell. By the forces that set off that motion, the phonons' mean energy is 117 meV, and so the Huang–Rhys factor is 13. That makes the band 1.00 eV wide at half its height in the cold, and 1.01 eV at 300 K. The two states' parabolas cross 3.9 eV up, which is the classical barrier to capture without light. Any error in HSE06's gap passes into these energies. Stiff modes rule the phonons' mean energy, so the Huang–Rhys factor is a lower bound. The electron is taken from its band's edge, though by this method it first traps itself in this crystal, by 0.42 eV, which would lower the zero-phonon line by as much. In our tests in GaN, this method's emission peaks were 0.15 to 0.9 eV too low.", "At a charge of +2 at least one starting structure didn't settle, or rearranged the whole cell, and is left out. At a charge of 0 or above, the vacancy's holes can bond the anions around it in many ways. So further starting structures brought those anions together, or moved one towards the empty site. The most promising new structures, if any, were also relaxed in r²SCAN, and count where it finds them clearly lower. A still lower one isn't ruled out.", "This method gives each carrier all of its band edge's move from r²SCAN to HSE06, or none of it, though a carrier may really take a part. Carriers that several atoms near the defect share are given none, which may leave the calculated state too low at a charge of +3 and +1. So the energy at a charge of +3 turns on that, and isn't settled. That leaves the list of stable charges and the level (+3/+2) unsettled.", "These further numbers aren't settled. By r²SCAN's own states, at +4, +3, +2, +1, 0, −1 and −2, without the trapped one, (+2/−2) lies 1.05 eV above the valence-band top, and the metastable (0/−1) lies 1.05 eV above the valence-band top. A carrier in a wide orbital is counted from its band edge there, and moves with it from r²SCAN to HSE06. The energy of so spread a hole depends on the cell. At its one k-point, the perfect crystal's highest filled level lies 0.05 eV below the valence-band top.", "By this method a hole also traps itself in the perfect crystal, by 1.11 eV, so no more than the rest of its depth binds it to the defect. Whether a charge more positive than 0 is stable isn't known, since that turns on an energy that this method can't give.", "These numbers aren't settled, and are only for information. The charges that came out stable are +3, +2, −1 and −2. With the Fermi level at the valence-band top, the formation energy came out at 2.40 eV at a charge of +3, 4.17 eV at +1 and 4.89 eV or less at 0. A bound isn't a run's energy, but that of the next charge with a weakly bound carrier added. Counted from the valence-band top, the runs put the level (+3/+2) at 0.66 eV and the level (+2/−1) at 0.68 eV.", "O₂ is taken as no richer than at 1000 K and 1 bar, and all else is at 0 K. With the Fermi level less than 4.96 eV below the conduction-band bottom its energy is below zero, so it would form until it had pushed the Fermi level back.", "The remaining notes are on the crystal's structure and ground state.", "The crystal lies 6 meV per atom above another structure of this formula, one from the Materials Project in space group P2_1/c."]}, "run_times": {"this_property": ["Our DFT code, r²SCAN single point (24 atoms, 60 k-points): 12 s on 4 vCPUs (AMD EPYC).", "Our DFT code, HSE06 single point with band energies (24 atoms, 36 k-points, bands at 2 k-points): 41 s on 16 vCPUs (AMD EPYC).", "Our DFT code, r²SCAN single point with band energies (24 atoms, 147 k-points, bands at 4 k-points): 20 s on 4 vCPUs (AMD EPYC).", "Our DFT code, r²SCAN DFPT Γ-point phonons, permittivity and Born charges with their ground state (24 atoms, 60 k-points, further k-points of its own for the field's response): 46 s on 16 vCPUs (AMD EPYC).", "pydefect, finite-size charge corrections, 47 runs: 2 to 6 s each on 4 vCPUs (AMD EPYC), summing to 2.1 min.", "Its runs, timed or not, include those on the perfect crystal, and any on an element, but not those behind its hull of competing phases."]}}